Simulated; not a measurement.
{"series": "A molecule breaks one of a surface atom's bonds (the etchant: HF; the proton's relay: a group of the surface; the atom's end groups: (OH)₂; the atom's bonds to the solid: 2; the kind of bond: one to the solid)", "what_changes": "the surface and its site", "about": "These values are gathered from the members' own records, and the series may have further members that aren't given here. A pair of members is compared in the methods that have both. The methods disagree on it if two put it in opposite orders, each by more than any stated margin, and it's otherwise too close to tell if one is within that margin. Signs are counted likewise. A percentage is null where the mean size is within the margin. Agreement between methods doesn't show that they're right.", "quantities": [{"quantity": "the barrier from the lowest earlier minimum on the surface to the saddle, in eV", "methods_and_checks": ["Plane-wave PAW DFT on slabs in the DFT code, with no zero-point terms. A learned potential proposed the structures, r²SCAN+rVV10 converged them, and any other method is a single point on those. Where 17 saddles from the same search were set against experiments, mostly for small molecules on silicon and metals, r²SCAN+rVV10's energy from the gas was off by 0.38 eV on average (70% of their mean size), and too low in 16. Against seven measured activation energies of eliminations from silanes, halodisilanes and germanes in the gas, r²SCAN+rVV10 with zero-point terms was off by 0.18 eV on average (8%), and missed our mark on the changes between like reactions (0.28 eV off, or about 100% of their mean size). On those molecules ωB97M-V (7%) and CCSD(T) (5%) met our marks. The highest step of one atom's removal didn't predict the measured activation energies of eight whole etches of Si and SiO₂, and missed our mark. Three of those, all by halogens or their atoms, had a stage for which no path to a stable product was found, and the other five were off by 0.8 eV on average (about 80%). RPBE has no dispersion term, so can put a state that dispersion binds, as it does a large adsorbed molecule, far too high. The methods' agreement is therefore also counted without it. A value “on a cluster” is a hybrid's on the slab, corrected to the named method on a cluster that is cut from it, and so isn't independent of that hybrid's."], "members": [{"member": "amorphous SiO₂ with 4.1 OH per nm²; site 2; (*O)₂Si(OH)₂; bond to *O (a back bond)", "note": "Its own record lists a doubt.", "r²SCAN+rVV10": 2.16, "CCSD(T) on a cluster": 2.26, "HSE06-D3(BJ)": 2.32, "rev-vdW-DF2": 2.08, "RPBE": 2.28, "ωB97M-V": 2.16}, {"member": "α-quartz SiO₂(0001) with 9.7 geminal silanols per nm²; site 1; (*O)₂Si(OH)₂; bond to *O (a back bond)", "note": "Its own record lists a doubt.", "r²SCAN+rVV10": 1.77, "CCSD(T) on a cluster": 1.92, "HSE06-D3(BJ)": 1.95, "rev-vdW-DF2": 1.79, "RPBE": 2.04, "ωB97M-V": 1.83}], "agreement": {"margin": 0.03, "all methods but CCSD(T) on a cluster and RPBE": {"on_each_member's_sign": {"agree": 2, "disagree": 0}, "on_each_pair's_order": {"agree": 1, "disagree": 0}}, "all methods": {"on_each_member's_sign": {"agree": 2, "disagree": 0}, "on_each_pair's_order": {"agree": 1, "disagree": 0}}, "HSE06-D3(BJ) against r²SCAN+rVV10": {"on_each_member's_sign": {"agree": 2, "disagree": 0}, "on_each_pair's_order": {"agree": 1, "disagree": 0}, "mean_difference": 0.17, "mean_absolute_difference_as_percent_of_the_mean_size": 8.7, "mean_absolute_difference_in_changes_between_members_as_percent_of_their_mean_size": 5.1}, "rev-vdW-DF2 against r²SCAN+rVV10": {"on_each_member's_sign": {"agree": 2, "disagree": 0}, "on_each_pair's_order": {"agree": 1, "disagree": 0}, "mean_difference": -0.03, "mean_absolute_difference_as_percent_of_the_mean_size": 2.5, "mean_absolute_difference_in_changes_between_members_as_percent_of_their_mean_size": 25.6}, "ωB97M-V against r²SCAN+rVV10": {"on_each_member's_sign": {"agree": 2, "disagree": 0}, "on_each_pair's_order": {"agree": 1, "disagree": 0}, "mean_difference": 0.03, "mean_absolute_difference_as_percent_of_the_mean_size": 1.5, "mean_absolute_difference_in_changes_between_members_as_percent_of_their_mean_size": 15.4}, "CCSD(T) on a cluster against r²SCAN+rVV10": {"on_each_member's_sign": {"agree": 2, "disagree": 0}, "on_each_pair's_order": {"agree": 1, "disagree": 0}, "mean_difference": 0.125, "mean_absolute_difference_as_percent_of_the_mean_size": 6.4, "mean_absolute_difference_in_changes_between_members_as_percent_of_their_mean_size": 12.8}, "RPBE against r²SCAN+rVV10": {"on_each_member's_sign": {"agree": 2, "disagree": 0}, "on_each_pair's_order": {"agree": 1, "disagree": 0}, "mean_difference": 0.195, "mean_absolute_difference_as_percent_of_the_mean_size": 9.9, "mean_absolute_difference_in_changes_between_members_as_percent_of_their_mean_size": 38.5}}}, {"quantity": "the largest rise on the whole way from the reactants to the products, any desorption included, in eV", "methods_and_checks": ["Plane-wave PAW DFT on slabs in the DFT code, with no zero-point terms. A learned potential proposed the structures, r²SCAN+rVV10 converged them, and any other method is a single point on those. Where 17 saddles from the same search were set against experiments, mostly for small molecules on silicon and metals, r²SCAN+rVV10's energy from the gas was off by 0.38 eV on average (70% of their mean size), and too low in 16. Against seven measured activation energies of eliminations from silanes, halodisilanes and germanes in the gas, r²SCAN+rVV10 with zero-point terms was off by 0.18 eV on average (8%), and missed our mark on the changes between like reactions (0.28 eV off, or about 100% of their mean size). On those molecules ωB97M-V (7%) and CCSD(T) (5%) met our marks. The highest step of one atom's removal didn't predict the measured activation energies of eight whole etches of Si and SiO₂, and missed our mark. Three of those, all by halogens or their atoms, had a stage for which no path to a stable product was found, and the other five were off by 0.8 eV on average (about 80%). RPBE has no dispersion term, so can put a state that dispersion binds, as it does a large adsorbed molecule, far too high. The methods' agreement is therefore also counted without it. A value “on a cluster” is a hybrid's on the slab, corrected to the named method on a cluster that is cut from it, and so isn't independent of that hybrid's."], "members": [{"member": "amorphous SiO₂ with 4.1 OH per nm²; site 2; (*O)₂Si(OH)₂; bond to *O (a back bond)", "note": "Its own record lists a doubt.", "r²SCAN+rVV10": 2.16, "CCSD(T) on a cluster": 2.26, "HSE06-D3(BJ)": 2.32, "rev-vdW-DF2": 2.08, "RPBE": 2.28, "ωB97M-V": 2.16}, {"member": "α-quartz SiO₂(0001) with 9.7 geminal silanols per nm²; site 1; (*O)₂Si(OH)₂; bond to *O (a back bond)", "note": "Its own record lists a doubt.", "r²SCAN+rVV10": 1.77, "CCSD(T) on a cluster": 1.92, "HSE06-D3(BJ)": 1.95, "rev-vdW-DF2": 1.79, "RPBE": 2.04, "ωB97M-V": 1.83}], "agreement": {"margin": 0.03, "all methods but CCSD(T) on a cluster and RPBE": {"on_each_member's_sign": {"agree": 2, "disagree": 0}, "on_each_pair's_order": {"agree": 1, "disagree": 0}}, "all methods": {"on_each_member's_sign": {"agree": 2, "disagree": 0}, "on_each_pair's_order": {"agree": 1, "disagree": 0}}, "HSE06-D3(BJ) against r²SCAN+rVV10": {"on_each_member's_sign": {"agree": 2, "disagree": 0}, "on_each_pair's_order": {"agree": 1, "disagree": 0}, "mean_difference": 0.17, "mean_absolute_difference_as_percent_of_the_mean_size": 8.7, "mean_absolute_difference_in_changes_between_members_as_percent_of_their_mean_size": 5.1}, "rev-vdW-DF2 against r²SCAN+rVV10": {"on_each_member's_sign": {"agree": 2, "disagree": 0}, "on_each_pair's_order": {"agree": 1, "disagree": 0}, "mean_difference": -0.03, "mean_absolute_difference_as_percent_of_the_mean_size": 2.5, "mean_absolute_difference_in_changes_between_members_as_percent_of_their_mean_size": 25.6}, "ωB97M-V against r²SCAN+rVV10": {"on_each_member's_sign": {"agree": 2, "disagree": 0}, "on_each_pair's_order": {"agree": 1, "disagree": 0}, "mean_difference": 0.03, "mean_absolute_difference_as_percent_of_the_mean_size": 1.5, "mean_absolute_difference_in_changes_between_members_as_percent_of_their_mean_size": 15.4}, "CCSD(T) on a cluster against r²SCAN+rVV10": {"on_each_member's_sign": {"agree": 2, "disagree": 0}, "on_each_pair's_order": {"agree": 1, "disagree": 0}, "mean_difference": 0.125, "mean_absolute_difference_as_percent_of_the_mean_size": 6.4, "mean_absolute_difference_in_changes_between_members_as_percent_of_their_mean_size": 12.8}, "RPBE against r²SCAN+rVV10": {"on_each_member's_sign": {"agree": 2, "disagree": 0}, "on_each_pair's_order": {"agree": 1, "disagree": 0}, "mean_difference": 0.195, "mean_absolute_difference_as_percent_of_the_mean_size": 9.9, "mean_absolute_difference_in_changes_between_members_as_percent_of_their_mean_size": 38.5}}}, {"quantity": "the saddle's energy from the gas, in eV", "methods_and_checks": ["Plane-wave PAW DFT on slabs in the DFT code, with no zero-point terms. A learned potential proposed the structures, r²SCAN+rVV10 converged them, and any other method is a single point on those. Where 17 saddles from the same search were set against experiments, mostly for small molecules on silicon and metals, r²SCAN+rVV10's energy from the gas was off by 0.38 eV on average (70% of their mean size), and too low in 16. Against seven measured activation energies of eliminations from silanes, halodisilanes and germanes in the gas, r²SCAN+rVV10 with zero-point terms was off by 0.18 eV on average (8%), and missed our mark on the changes between like reactions (0.28 eV off, or about 100% of their mean size). On those molecules ωB97M-V (7%) and CCSD(T) (5%) met our marks. The highest step of one atom's removal didn't predict the measured activation energies of eight whole etches of Si and SiO₂, and missed our mark. Three of those, all by halogens or their atoms, had a stage for which no path to a stable product was found, and the other five were off by 0.8 eV on average (about 80%). RPBE has no dispersion term, so can put a state that dispersion binds, as it does a large adsorbed molecule, far too high. The methods' agreement is therefore also counted without it. A value “on a cluster” is a hybrid's on the slab, corrected to the named method on a cluster that is cut from it, and so isn't independent of that hybrid's."], "members": [{"member": "amorphous SiO₂ with 4.1 OH per nm²; site 2; (*O)₂Si(OH)₂; bond to *O (a back bond)", "note": "Its own record lists a doubt.", "r²SCAN+rVV10": 1.38, "CCSD(T) on a cluster": 1.59, "HSE06-D3(BJ)": 1.58, "rev-vdW-DF2": 1.34, "RPBE": 1.82, "ωB97M-V": 1.46}, {"member": "α-quartz SiO₂(0001) with 9.7 geminal silanols per nm²; site 1; (*O)₂Si(OH)₂; bond to *O (a back bond)", "note": "Its own record lists a doubt.", "r²SCAN+rVV10": 1.19, "CCSD(T) on a cluster": 1.47, "HSE06-D3(BJ)": 1.39, "rev-vdW-DF2": 1.25, "RPBE": 1.75, "ωB97M-V": 1.37}], "agreement": {"margin": 0.03, "all methods but CCSD(T) on a cluster and RPBE": {"on_each_member's_sign": {"agree": 2, "disagree": 0}, "on_each_pair's_order": {"agree": 1, "disagree": 0}}, "all methods": {"on_each_member's_sign": {"agree": 2, "disagree": 0}, "on_each_pair's_order": {"agree": 1, "disagree": 0}}, "HSE06-D3(BJ) against r²SCAN+rVV10": {"on_each_member's_sign": {"agree": 2, "disagree": 0}, "on_each_pair's_order": {"agree": 1, "disagree": 0}, "mean_difference": 0.2, "mean_absolute_difference_as_percent_of_the_mean_size": 15.6, "mean_absolute_difference_in_changes_between_members_as_percent_of_their_mean_size": 0.0}, "rev-vdW-DF2 against r²SCAN+rVV10": {"on_each_member's_sign": {"agree": 2, "disagree": 0}, "on_each_pair's_order": {"agree": 1, "disagree": 0}, "mean_difference": 0.01, "mean_absolute_difference_as_percent_of_the_mean_size": 3.9, "mean_absolute_difference_in_changes_between_members_as_percent_of_their_mean_size": 52.6}, "ωB97M-V against r²SCAN+rVV10": {"on_each_member's_sign": {"agree": 2, "disagree": 0}, "on_each_pair's_order": {"agree": 1, "disagree": 0}, "mean_difference": 0.13, "mean_absolute_difference_as_percent_of_the_mean_size": 10.1, "mean_absolute_difference_in_changes_between_members_as_percent_of_their_mean_size": 52.6}, "CCSD(T) on a cluster against r²SCAN+rVV10": {"on_each_member's_sign": {"agree": 2, "disagree": 0}, "on_each_pair's_order": {"agree": 1, "disagree": 0}, "mean_difference": 0.245, "mean_absolute_difference_as_percent_of_the_mean_size": 19.1, "mean_absolute_difference_in_changes_between_members_as_percent_of_their_mean_size": 36.8}, "RPBE against r²SCAN+rVV10": {"on_each_member's_sign": {"agree": 2, "disagree": 0}, "on_each_pair's_order": {"agree": 1, "disagree": 0}, "mean_difference": 0.5, "mean_absolute_difference_as_percent_of_the_mean_size": 38.9, "mean_absolute_difference_in_changes_between_members_as_percent_of_their_mean_size": 63.2}}}, {"quantity": "the adsorption energy, in eV", "methods_and_checks": ["Plane-wave PAW DFT on slabs in the DFT code, with no zero-point terms. A learned potential proposed the structures, r²SCAN+rVV10 converged them, and any other method is a single point on those. Where 17 saddles from the same search were set against experiments, mostly for small molecules on silicon and metals, r²SCAN+rVV10's energy from the gas was off by 0.38 eV on average (70% of their mean size), and too low in 16. Against seven measured activation energies of eliminations from silanes, halodisilanes and germanes in the gas, r²SCAN+rVV10 with zero-point terms was off by 0.18 eV on average (8%), and missed our mark on the changes between like reactions (0.28 eV off, or about 100% of their mean size). On those molecules ωB97M-V (7%) and CCSD(T) (5%) met our marks. The highest step of one atom's removal didn't predict the measured activation energies of eight whole etches of Si and SiO₂, and missed our mark. Three of those, all by halogens or their atoms, had a stage for which no path to a stable product was found, and the other five were off by 0.8 eV on average (about 80%). RPBE has no dispersion term, so can put a state that dispersion binds, as it does a large adsorbed molecule, far too high. The methods' agreement is therefore also counted without it. A value “on a cluster” is a hybrid's on the slab, corrected to the named method on a cluster that is cut from it, and so isn't independent of that hybrid's."], "members": [{"member": "amorphous SiO₂ with 4.1 OH per nm²; site 2; (*O)₂Si(OH)₂; bond to *O (a back bond)", "note": "Its own record lists a doubt.", "r²SCAN+rVV10": -0.78, "CCSD(T) on a cluster": -0.67, "HSE06-D3(BJ)": -0.74, "rev-vdW-DF2": -0.74, "RPBE": -0.47, "ωB97M-V": -0.7}, {"member": "α-quartz SiO₂(0001) with 9.7 geminal silanols per nm²; site 1; (*O)₂Si(OH)₂; bond to *O (a back bond)", "note": "Its own record lists a doubt.", "r²SCAN+rVV10": -0.58, "CCSD(T) on a cluster": -0.45, "HSE06-D3(BJ)": -0.55, "rev-vdW-DF2": -0.55, "RPBE": -0.29, "ωB97M-V": -0.46}], "agreement": {"margin": 0.03, "all methods but CCSD(T) on a cluster and RPBE": {"on_each_member's_sign": {"agree": 2, "disagree": 0}, "on_each_pair's_order": {"agree": 1, "disagree": 0}}, "all methods": {"on_each_member's_sign": {"agree": 2, "disagree": 0}, "on_each_pair's_order": {"agree": 1, "disagree": 0}}, "HSE06-D3(BJ) against r²SCAN+rVV10": {"on_each_member's_sign": {"agree": 2, "disagree": 0}, "on_each_pair's_order": {"agree": 1, "disagree": 0}, "mean_difference": 0.035, "mean_absolute_difference_as_percent_of_the_mean_size": 5.1, "mean_absolute_difference_in_changes_between_members_as_percent_of_their_mean_size": 5.0}, "rev-vdW-DF2 against r²SCAN+rVV10": {"on_each_member's_sign": {"agree": 2, "disagree": 0}, "on_each_pair's_order": {"agree": 1, "disagree": 0}, "mean_difference": 0.035, "mean_absolute_difference_as_percent_of_the_mean_size": 5.1, "mean_absolute_difference_in_changes_between_members_as_percent_of_their_mean_size": 5.0}, "ωB97M-V against r²SCAN+rVV10": {"on_each_member's_sign": {"agree": 2, "disagree": 0}, "on_each_pair's_order": {"agree": 1, "disagree": 0}, "mean_difference": 0.1, "mean_absolute_difference_as_percent_of_the_mean_size": 14.7, "mean_absolute_difference_in_changes_between_members_as_percent_of_their_mean_size": 20.0}, "CCSD(T) on a cluster against r²SCAN+rVV10": {"on_each_member's_sign": {"agree": 2, "disagree": 0}, "on_each_pair's_order": {"agree": 1, "disagree": 0}, "mean_difference": 0.12, "mean_absolute_difference_as_percent_of_the_mean_size": 17.6, "mean_absolute_difference_in_changes_between_members_as_percent_of_their_mean_size": 10.0}, "RPBE against r²SCAN+rVV10": {"on_each_member's_sign": {"agree": 2, "disagree": 0}, "on_each_pair's_order": {"agree": 1, "disagree": 0}, "mean_difference": 0.3, "mean_absolute_difference_as_percent_of_the_mean_size": 44.1, "mean_absolute_difference_in_changes_between_members_as_percent_of_their_mean_size": 10.0}}}, {"quantity": "the reaction energy, in eV", "methods_and_checks": ["Plane-wave PAW DFT on slabs in the DFT code, with no zero-point terms. A learned potential proposed the structures, r²SCAN+rVV10 converged them, and any other method is a single point on those. Where 17 saddles from the same search were set against experiments, mostly for small molecules on silicon and metals, r²SCAN+rVV10's energy from the gas was off by 0.38 eV on average (70% of their mean size), and too low in 16. Against seven measured activation energies of eliminations from silanes, halodisilanes and germanes in the gas, r²SCAN+rVV10 with zero-point terms was off by 0.18 eV on average (8%), and missed our mark on the changes between like reactions (0.28 eV off, or about 100% of their mean size). On those molecules ωB97M-V (7%) and CCSD(T) (5%) met our marks. The highest step of one atom's removal didn't predict the measured activation energies of eight whole etches of Si and SiO₂, and missed our mark. Three of those, all by halogens or their atoms, had a stage for which no path to a stable product was found, and the other five were off by 0.8 eV on average (about 80%). RPBE has no dispersion term, so can put a state that dispersion binds, as it does a large adsorbed molecule, far too high. The methods' agreement is therefore also counted without it. A value “on a cluster” is a hybrid's on the slab, corrected to the named method on a cluster that is cut from it, and so isn't independent of that hybrid's."], "members": [{"member": "amorphous SiO₂ with 4.1 OH per nm²; site 2; (*O)₂Si(OH)₂; bond to *O (a back bond)", "note": "Its own record lists a doubt. It's to the lowest product found, which is at another bond or site than the path. The path's own is -0.61 eV in r²SCAN+rVV10.", "r²SCAN+rVV10": -0.82, "CCSD(T) on a cluster": -0.74, "HSE06-D3(BJ)": -0.73, "rev-vdW-DF2": -0.81, "RPBE": -0.78, "ωB97M-V": -0.76}, {"member": "α-quartz SiO₂(0001) with 9.7 geminal silanols per nm²; site 1; (*O)₂Si(OH)₂; bond to *O (a back bond)", "note": "Its own record lists a doubt. It's to the lowest product found, which is at another bond or site than the path. The path's own is +0.43 eV in r²SCAN+rVV10.", "r²SCAN+rVV10": -0.29, "CCSD(T) on a cluster": -0.16, "HSE06-D3(BJ)": -0.12, "rev-vdW-DF2": -0.15, "RPBE": 0.07, "ωB97M-V": -0.21}], "agreement": {"margin": 0.03, "all methods but CCSD(T) on a cluster and RPBE": {"on_each_member's_sign": {"agree": 2, "disagree": 0}, "on_each_pair's_order": {"agree": 1, "disagree": 0}}, "all methods": {"on_each_member's_sign": {"agree": 1, "disagree": 1}, "on_each_pair's_order": {"agree": 1, "disagree": 0}}, "HSE06-D3(BJ) against r²SCAN+rVV10": {"on_each_member's_sign": {"agree": 2, "disagree": 0}, "on_each_pair's_order": {"agree": 1, "disagree": 0}, "mean_difference": 0.13, "mean_absolute_difference_as_percent_of_the_mean_size": 23.4, "mean_absolute_difference_in_changes_between_members_as_percent_of_their_mean_size": 15.1}, "rev-vdW-DF2 against r²SCAN+rVV10": {"on_each_member's_sign": {"agree": 2, "disagree": 0}, "on_each_pair's_order": {"agree": 1, "disagree": 0}, "mean_difference": 0.075, "mean_absolute_difference_as_percent_of_the_mean_size": 13.5, "mean_absolute_difference_in_changes_between_members_as_percent_of_their_mean_size": 24.5}, "ωB97M-V against r²SCAN+rVV10": {"on_each_member's_sign": {"agree": 2, "disagree": 0}, "on_each_pair's_order": {"agree": 1, "disagree": 0}, "mean_difference": 0.07, "mean_absolute_difference_as_percent_of_the_mean_size": 12.6, "mean_absolute_difference_in_changes_between_members_as_percent_of_their_mean_size": 3.8}, "CCSD(T) on a cluster against r²SCAN+rVV10": {"on_each_member's_sign": {"agree": 2, "disagree": 0}, "on_each_pair's_order": {"agree": 1, "disagree": 0}, "mean_difference": 0.105, "mean_absolute_difference_as_percent_of_the_mean_size": 18.9, "mean_absolute_difference_in_changes_between_members_as_percent_of_their_mean_size": 9.4}, "RPBE against r²SCAN+rVV10": {"on_each_member's_sign": {"agree": 1, "disagree": 1}, "on_each_pair's_order": {"agree": 1, "disagree": 0}, "mean_difference": 0.2, "mean_absolute_difference_as_percent_of_the_mean_size": 36.0, "mean_absolute_difference_in_changes_between_members_as_percent_of_their_mean_size": 60.4}}}]}